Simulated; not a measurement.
{"formula": "Li6GeI8", "space_group": "Fm-3m", "property": "effective masses", "method": {"name": "r²SCAN+rVV10 without spin–orbit coupling or phonons, as the bare bands' conductivity masses, averaged over each edge's carriers at 300 K", "program": "The DFT code and BoltzTraP2 26.3.1", "known_error": "In our tests against HSE06 with spin–orbit coupling, r²SCAN's mean masses were 8% off for the electrons of 12 semiconductors and 13% off for the holes of nine, which were mostly too light."}, "notes": ["The distance to the next band is the least at one k-point, among the states within 0.1 eV of the edge.", "Spin–orbit coupling on its heavy atoms can change the masses markedly.", "The remaining notes are on the crystal's structure and ground state.", "The gap of a halide in r²SCAN+rVV10 is typically 25 to 35% too narrow, by our tests."], "values": {"electron_mass_mₑ": 0.44, "electron_density_of_states_mass_mₑ": 1.1, "effective_density_of_conduction_states_at_300_K_per_cm3": 2.9e+19, "conduction_bottom_at": "L", "distance_to_the_next_conduction_band_eV": 0.92, "hole_mass_mₑ": 1.4, "hole_density_of_states_mass_mₑ": 5.0, "effective_density_of_valence_states_at_300_K_per_cm3": 2.8e+20, "valence_top_at": "W", "distance_to_the_next_valence_band_eV": 0.66}, "structure": {"cell": {"a": 11.95}, "sites": [["Li", "24d", 0, 0.25, 0.25], ["Ge", "4a", 0, 0, 0], ["I", "8c", 0.25, 0.25, 0.25], ["I", "24e", 0.2504, 0, 0]], "relaxed_in": "r²SCAN+rVV10", "starting_structure": "a calculated one from the Alexandria database"}, "ground_state": {"method": "r²SCAN+rVV10", "program": "dft", "energy_above_hull_meV_per_atom": 1, "magnetic_order": "none"}, "run_times": {"this_property": ["r²SCAN+rVV10 single point with band energies (15 atoms, 3×3×3 k-mesh, bands at 10 k-points): 14 s on 4 vCPUs (Intel Xeon).", "r²SCAN+rVV10 single point with band energies, 5 runs (15 atoms, 3×3×3 k-mesh): from 9 s (bands at 160 k-points) to 34 s (bands at 320 k-points) on 16 vCPUs, summing to 1.8 min.", "BoltzTraP2, band interpolation and Boltzmann transport (15 atoms, 4 bands, 240 irreducible k-points): 4 s on 4 vCPUs (AMD EPYC).", "Together these used 29 vCPU-minutes."]}}